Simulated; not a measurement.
{"series": "Capture at the (+3/+2) level of Si on an anion's site, in several hosts", "what_changes": "the host", "about": "These values are gathered from the members' own records, and the series may have further members that aren't given here. A pair of members is compared in the methods that have both. The methods disagree on it if two put it in opposite orders, each by more than any stated margin, and it's otherwise too close to tell if one is within that margin. Signs are counted likewise. A percentage is null where the mean size is within the margin. Agreement between methods doesn't show that they're right.", "quantities": [{"quantity": "the level above the valence band, in eV", "methods_and_checks": ["DFT, in supercells of 120 to 224 sites, with the screened hybrid HSE06, r²SCAN with 1/ε∞ of exact exchange (DD-r²SCAN), the middle-range hybrid HISS and plain r²SCAN. Each has its own band edges and its own curves, along the line between the two charges' minima. A small v is a vacancy. HSE06's levels passed their lab check, missing 55 measured ones, mostly in Si, Ge and GaN, by 0.13 eV on average (10% of the gap), while HISS's and r²SCAN's failed it. HSE06's differences within a host missed by 0.14 eV, nearly their own mean size, its only three in oxides were about 0.4 eV too shallow, and no gate oxide or silicon nitride was checked."], "members": [{"member": "Si_N in wurtzite GaN", "note": "+3 is never the stable charge. +2 is never the stable charge. Its own record has further notes. In Si_N(+3), Si has left its site. In Si_N(+2), Si has left its site. The search for starts, in HSE06 or r²SCAN, met a state well under its own lowest Si_N(+3), at this charge or another, in which the host had rearranged further or another defect had formed. That state wasn't taken as a start. The search for starts, in HSE06 or r²SCAN, met a state well under its own lowest Si_N(+2), at this charge or another, in which the host had rearranged further or another defect had formed. That state wasn't taken as a start.", "HSE06": 1.48, "DD-r²SCAN": 1.63, "HISS": 1.83, "r²SCAN": 0.84}, {"member": "Si_N in wurtzite AlN", "note": "+3 is never the stable charge. Its own record has further notes.", "HSE06": 1.42, "DD-r²SCAN": 1.87, "HISS": 1.9, "r²SCAN": 0.76}], "agreement": {"margin": 0.03, "all methods": {"on_each_member's_sign": {"agree": 2, "disagree": 0}, "on_each_pair's_order": {"agree": 0, "disagree": 1}}, "DD-r²SCAN against HSE06": {"on_each_member's_sign": {"agree": 2, "disagree": 0}, "on_each_pair's_order": {"agree": 0, "disagree": 1}, "mean_difference": 0.3, "mean_absolute_difference_as_percent_of_the_mean_size": 20.7, "mean_absolute_difference_in_changes_between_members_as_percent_of_their_mean_size": 500.0}, "HISS against HSE06": {"on_each_member's_sign": {"agree": 2, "disagree": 0}, "on_each_pair's_order": {"agree": 0, "disagree": 1}, "mean_difference": 0.415, "mean_absolute_difference_as_percent_of_the_mean_size": 28.6, "mean_absolute_difference_in_changes_between_members_as_percent_of_their_mean_size": 216.7}, "r²SCAN against HSE06": {"on_each_member's_sign": {"agree": 2, "disagree": 0}, "on_each_pair's_order": {"agree": 1, "disagree": 0}, "mean_difference": -0.65, "mean_absolute_difference_as_percent_of_the_mean_size": 44.8, "mean_absolute_difference_in_changes_between_members_as_percent_of_their_mean_size": 33.3}}}, {"quantity": "the mean of the two charges' relaxation energies, in eV", "methods_and_checks": ["DFT, in supercells of 120 to 224 sites, with the screened hybrid HSE06, r²SCAN with 1/ε∞ of exact exchange (DD-r²SCAN), the middle-range hybrid HISS and plain r²SCAN. Each has its own band edges and its own curves, along the line between the two charges' minima. A small v is a vacancy. These missed their lab check: 20 in HSE06, mostly in GaN, were too large by 0.17 eV on average (53% of their mean), as an offset and not a factor, though changes within a host were good to 28%."], "members": [{"member": "Si_N in wurtzite GaN", "note": "+3 is never the stable charge. +2 is never the stable charge. Its own record has further notes. In Si_N(+3), Si has left its site. In Si_N(+2), Si has left its site.", "HSE06": 0.64, "DD-r²SCAN": 0.65, "HISS": 0.69, "r²SCAN": 0.58}, {"member": "Si_N in wurtzite AlN", "note": "+3 is never the stable charge. Its own record has further notes.", "HSE06": 1.91, "DD-r²SCAN": 1.99, "HISS": 2.13, "r²SCAN": 1.77}], "agreement": {"margin": 0.03, "all methods": {"on_each_member's_sign": {"agree": 2, "disagree": 0}, "on_each_pair's_order": {"agree": 1, "disagree": 0}}, "DD-r²SCAN against HSE06": {"on_each_member's_sign": {"agree": 2, "disagree": 0}, "on_each_pair's_order": {"agree": 1, "disagree": 0}, "mean_difference": 0.045, "mean_absolute_difference_as_percent_of_the_mean_size": 3.5, "mean_absolute_difference_in_changes_between_members_as_percent_of_their_mean_size": 5.5}, "HISS against HSE06": {"on_each_member's_sign": {"agree": 2, "disagree": 0}, "on_each_pair's_order": {"agree": 1, "disagree": 0}, "mean_difference": 0.135, "mean_absolute_difference_as_percent_of_the_mean_size": 10.6, "mean_absolute_difference_in_changes_between_members_as_percent_of_their_mean_size": 13.4}, "r²SCAN against HSE06": {"on_each_member's_sign": {"agree": 2, "disagree": 0}, "on_each_pair's_order": {"agree": 1, "disagree": 0}, "mean_difference": -0.1, "mean_absolute_difference_as_percent_of_the_mean_size": 7.8, "mean_absolute_difference_in_changes_between_members_as_percent_of_their_mean_size": 6.3}}}, {"quantity": "the classical barrier to capturing a hole, in eV, where the level is in the gap and the curves give one under 2.5", "methods_and_checks": ["DFT, in supercells of 120 to 224 sites, with the screened hybrid HSE06, r²SCAN with 1/ε∞ of exact exchange (DD-r²SCAN), the middle-range hybrid HISS and plain r²SCAN. Each has its own band edges and its own curves, along the line between the two charges' minima. A small v is a vacancy. These missed their lab check: half of 16 in HSE06 were 0.12 to 2.3 eV where the measured activation energy is under 0.09, so a high one doesn't show that the real capture is slow."], "members": [{"member": "Si_N in wurtzite GaN", "note": "+3 is never the stable charge. +2 is never the stable charge. Its own record has further notes. In Si_N(+3), Si has left its site. In Si_N(+2), Si has left its site.", "r²SCAN": 0.04}, {"member": "Si_N in wurtzite AlN", "note": "+3 is never the stable charge. Its own record has further notes.", "HSE06": 0.01, "DD-r²SCAN": 0.05, "HISS": 0.01}]}]}